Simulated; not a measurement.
{"material": "Pd₃B on AlN(0001)", "family": "contacts to nitride semiconductors", "design": {"semiconductor": "AlN", "face": "(0001)", "contact": "Pd3B"}, "name": "Pd₃B on AlN(0001)", "semiconductor": "AlN", "semiconductor_face": "(0001)", "contact": "Pd3B", "contact_structure": "relaxed from COD 1511295", "contact_space_group": "Pnma", "spin": "none, so any magnetic order is left out", "terminating_element": null, "segregated_element": null, "method": "Periodic cells of alternating semiconductor and contact, each with two interfaces and its own orientation of the contact, which takes the strain. The learned potential PET-MAD chose each cell's endings and arrangement. Our DFT code then relaxed all but the semiconductor's middle in r²SCAN (PAW, 480 eV). A barrier joins r²SCAN's Fermi level to the bulk's HSE06 band edges through the electrostatic potential in that middle, with spin–orbit coupling in the valence edge. It is the named face's, and the interface energy is the mean of that face's and the opposite one's. The interface energy is against the bulk semiconductor and the strained contact, whose strain energy is the learned potential's, at the chemical potentials given, which are in the middle of any range that is left free, and against the pure element for any added atoms. That with no reservoir has each cell at the potentials that favour it least, of those that the two crystals allow. A relaxation has settled once its forces are under 0.12 eV/Å and the next step promises under 0.03 eV, or once they are under 0.35 eV/Å and two steps have gained under 0.03 eV.", "check_against_measurements": {"summary": "This method failed its comparison with measurements on such contacts. Against published electron barriers of 13 contacts on GaN and AlN, it was 1.16 eV off (root mean square), though studies of n-type and p-type layers differ by more than that among themselves. Within one study, the difference between two contacts was 1.00 eV off, which is worse than the 0.42 eV of predicting none. AlGaN₂, BN, most compounds and interface energies are unchecked. That comparison came before the search was made to favour stoichiometric faces, and a rerun of most of its cases was still worse than predicting none. The calculated gaps of GaN and AlN are 3.15 and 5.61 eV, against a measured 3.43 (Liu et al., MRS Proceedings) and 6.02 (Physical Review B 82, 075208, 2010). So these values are this method's, and aren't known to be a real contact's.", "properties": {}}, "notes": ["on this polar face the barrier is rough, as the potential's slope in the semiconductor's middle is followed in a straight line to the face", "every interface is clean and at 0 K; the search lets the outer 3 to 4 Å of each crystal mix, which for a reactive metal can take up most or all of the contact, as that may be only 11 Å thick", "the search is short and can miss the lowest arrangement, and the barriers have no image lowering or band bending", "the k-mesh is shifted to leave out the zone's centre, so states at a band's very edge aren't sampled; a negative barrier means that the Fermi level lies in the band, and its size is rough", "VASP supplied the band edges' small steps from the k-mesh to the true extrema, and the spin–orbit shift", "in choosing the cells, any more or less N than a stoichiometric face has was priced at whichever end of the semiconductor's range of chemical potentials favours it least", "the search could add or remove outer atoms, so the element that meets the contact needn't be the one that usually ends this face"], "electron_barrier_eV": 2.79, "hole_barrier_eV": 2.82, "hse06_band_gap_eV": 5.61, "interface_energy_J_per_m2": 1.84, "interface_energy_with_no_reservoir_J_per_m2": 1.94, "values_are": "means over the cells", "cells_without_a_result": 0, "barrier_standard_error_eV": 0.23, "barrier_standard_error_is": "from these cells' scatter", "chemical_potentials_against_the_elements_eV": {"Al": -1.63, "N": -1.63, "Pd": -0.18, "B": -0.55}, "cells": [{"contact_face": "(011)", "contact_strains_percent": [3.0, -1.9], "area_angstrom2": 50.1, "formula": "Al54B16N54Pd44", "electron_barrier_eV": 2.57, "hole_barrier_eV": 3.04, "interface_energy_J_per_m2": 1.87, "rough_electron_barrier_at_the_opposite_face_eV": 2.05, "k_mesh": [6, 4, 1], "largest_force_eV_per_angstrom": 0.022, "relaxation_settled": true, "thickest_mixed_layer_angstrom": 0.0, "contact_atoms": 60, "contact_atoms_over_3.6_angstrom_from_the_semiconductors": 40, "structure_from_the_learned_potential": {"lattice_angstrom": [[0.0, 5.38, 0.0], [-9.318, 0.0, 0.0], [1.407, -2.576, 38.121]], "species": ["Pd", "Pd", "B", "B", "Pd", "Pd", "Pd", "Pd", "Pd", "Pd", "Pd", "Pd", "Pd", "Pd", "B", "B", "B", "B", "N", "N", "N", "N", "N", "N", "Al", "Al", "Al", "Al", "Al", "Al", "N", "N", "N", "N", "N", "N", "Al", "Al", "Al", "Al", "Al", "Al", "N", "N", "N", "N", "N", "N", "Al", "Al", "Al", "Al", "Al", "Al", "N", "N", "N", "N", "N", "N", "Al", "Al", "Al", "Al", "Al", "Al", "N", "N", "N", "N", "N", "N", "Al", "Al", "Al", "Al", "Al", "Al", "N", "N", "N", "N", "N", "N", "Al", "Al", "Al", "Al", "Al", "Al", "N", "N", "N", "N", "N", "N", "Al", "Al", "Al", "Al", "Al", "Al", "N", "N", "N", "N", "N", "N", "Al", "Al", "Al", "Al", "Al", "Al", "N", "N", "N", "N", "N", "N", "Al", "Al", "Al", "Al", "Al", "Al", "Pd", "Pd", "Pd", "Pd", "Pd", "Pd", "B", "B", "Pd", "Pd", "Pd", "Pd", "B", "B", "Pd", "Pd", "Pd", "Pd", "Pd", "Pd", "Pd", "Pd", "B", "B", "Pd", "Pd", "Pd", "Pd", "B", "B", "Pd", "Pd", "Pd", "Pd", "Pd", "Pd", "Pd", "Pd", "B", "B", "Pd", "Pd"], "cartesian_positions_angstrom": [[-6.5, 0.89, -15.337], [-1.831, 1.816, -15.332], [-4.691, 2.006, -14.967], [-0.022, 0.689, -14.972], [-1.524, 4.484, -14.803], [-6.178, 3.606, -14.8], [-8.607, 2.448, -13.725], [-3.942, 0.251, -13.721], [-3.721, 2.968, -13.346], [-8.382, 5.107, -13.34], [-6.157, 1.681, -12.769], [-1.498, 1.026, -12.758], [-1.394, 3.672, -12.238], [-6.05, 4.42, -12.236], [-7.587, 2.844, -11.782], [-2.927, 5.227, -11.773], [-4.831, 2.812, -11.617], [-0.168, 5.277, -11.608], [-7.791, 2.706, -10.345], [-3.13, -0.01, -10.335], [-4.642, 2.678, -10.214], [-1.551, 2.711, -10.199], [-9.3, 0.02, -10.203], [-6.209, 5.349, -10.19], [-6.232, 1.735, -9.69], [-3.058, 1.797, -9.693], [-0.029, 1.842, -9.679], [-7.728, 4.494, -9.648], [-4.683, 4.507, -9.645], [-1.571, 4.454, -9.631], [-6.223, 1.798, -7.804], [-3.109, 1.777, -7.804], [-9.303, 1.795, -7.795], [-4.64, 4.478, -7.774], [-7.776, 4.471, -7.775], [-1.562, 4.502, -7.767], [-1.554, 2.689, -7.182], [-6.212, 5.376, -7.177], [-4.658, 2.681, -7.174], [0.0, 0.006, -7.16], [-7.765, 2.687, -7.152], [-3.108, 0.005, -7.142], [-6.212, 5.379, -5.288], [-7.763, 2.687, -5.275], [-3.106, 5.381, -5.268], [-4.66, 2.686, -5.288], [0.0, 0.002, -5.278], [-1.554, 2.688, -5.291], [-7.764, 4.483, -4.671], [-0.002, 1.794, -4.669], [-4.661, 4.48, -4.672], [-6.21, 1.79, -4.67], [-1.552, 4.481, -4.671], [-3.106, 1.795, -4.669], [-7.765, 4.483, -2.781], [0.0, 1.793, -2.781], [-4.659, 4.483, -2.781], [-6.212, 1.793, -2.781], [-1.553, 4.483, -2.781], [-3.106, 1.793, -2.781], [-6.212, 5.38, -2.193], [-7.765, 2.69, -2.193], [-3.106, 5.38, -2.193], [-4.659, 2.69, -2.193], [0.0, 0.0, -2.193], [-1.553, 2.69, -2.193], [-6.212, 5.38, -0.294], [-7.765, 2.69, -0.294], [-3.106, 5.38, -0.294], [-4.659, 2.69, -0.294], [0.0, 0.0, -0.294], [-1.553, 2.69, -0.294], [-7.765, 4.483, 0.294], [0.0, 1.793, 0.294], [-4.659, 4.483, 0.294], [-6.212, 1.793, 0.294], [-1.553, 4.483, 0.294], [-3.106, 1.793, 0.294], [-7.765, 4.483, 2.193], [0.0, 1.793, 2.193], [-4.659, 4.483, 2.193], [-6.212, 1.793, 2.193], [-1.553, 4.483, 2.193], [-3.106, 1.793, 2.193], [-6.212, 5.38, 2.781], [-7.765, 2.69, 2.781], [-3.106, 5.38, 2.781], [-4.659, 2.69, 2.781], [0.0, 0.0, 2.781], [-1.553, 2.69, 2.781], [-6.211, 5.38, 4.692], [-7.762, 2.687, 4.689], [-3.109, 5.38, 4.69], [-4.663, 2.69, 4.693], [0.002, 0.0, 4.692], [-1.552, 2.693, 4.69], [-7.762, 4.479, 5.261], [0.002, 1.796, 5.259], [-4.661, 4.482, 5.265], [-6.213, 1.791, 5.27], [-1.554, 4.487, 5.258], [-3.107, 1.795, 5.254], [-3.102, 1.799, 7.167], [-7.76, 4.473, 7.177], [-0.001, 1.801, 7.175], [-1.554, 4.495, 7.177], [-4.659, 4.481, 7.188], [-6.213, 1.787, 7.198], [-9.305, 0.004, 7.718], [-1.555, 2.702, 7.719], [-3.111, 0.014, 7.73], [-4.652, 2.683, 7.74], [-6.217, 5.369, 7.75], [-7.769, 2.686, 7.757], [-9.283, 0.007, 9.635], [-1.567, 2.724, 9.645], [-3.123, 0.031, 9.664], [-4.63, 2.668, 9.673], [-6.232, 5.346, 9.679], [-7.786, 2.66, 9.7], [-1.546, 4.58, 10.206], [-6.209, 1.805, 10.263], [-0.019, 1.768, 10.252], [-4.624, 4.442, 10.249], [-3.095, 1.794, 10.299], [-7.806, 4.434, 10.32], [-1.45, 2.901, 11.984], [-6.057, 5.328, 12.009], [-0.957, 0.288, 12.538], [-5.652, 2.6, 12.599], [-8.221, 3.764, 13.015], [-3.571, 4.535, 13.038], [-0.282, 2.188, 13.568], [-4.986, 0.747, 13.611], [-3.193, 1.817, 13.742], [-7.835, 1.091, 13.766], [-1.248, 3.777, 14.621], [-5.912, 4.521, 14.657], [-4.034, 3.396, 14.901], [-8.706, 4.913, 14.923], [-0.88, 1.073, 15.262], [-5.527, 1.853, 15.313], [-3.448, 5.256, 15.842], [-8.114, 3.052, 15.833], [-2.958, 2.567, 16.606], [-7.619, 0.36, 16.624], [-0.847, 4.514, 17.262], [-5.497, 3.797, 17.288], [-6.949, 2.237, 17.496], [-2.298, 0.69, 17.5], [-0.483, 1.847, 17.877], [-5.136, 1.078, 17.904], [-3.182, 4.539, 18.72], [-7.851, 3.766, 18.709], [-1.38, 3.392, 19.063], [-6.052, 4.915, 19.084], [-7.498, 1.088, 19.325], [-2.832, 1.844, 19.321], [-0.722, 5.287, 19.955], [-5.382, 3.015, 19.964], [-0.2, 2.619, 20.669], [-4.855, 0.304, 20.678], [-7.381, 4.579, 21.414], [-2.713, 3.718, 21.43], [-4.214, 2.182, 21.554], [-8.879, 0.745, 21.554], [-7.064, 1.879, 21.966], [-2.403, 1.037, 21.96]]}, "structure_relaxed_in_r2scan": {"lattice_angstrom": [[0.0, 5.38, 0.0], [-9.318, 0.0, 0.0], [1.456, -2.579, 38.048]], "species": ["Pd", "Pd", "B", "B", "Pd", "Pd", "Pd", "Pd", "Pd", "Pd", "Pd", "Pd", "Pd", "Pd", "B", "B", "B", "B", "N", "N", "N", "N", "N", "N", "Al", "Al", "Al", "Al", "Al", "Al", "N", "N", "N", "N", "N", "N", "Al", "Al", "Al", "Al", "Al", "Al", "N", "N", "N", "N", "N", "N", "Al", "Al", "Al", "Al", "Al", "Al", "N", "N", "N", "N", "N", "N", "Al", "Al", "Al", "Al", "Al", "Al", "N", "N", "N", "N", "N", "N", "Al", "Al", "Al", "Al", "Al", "Al", "N", "N", "N", "N", "N", "N", "Al", "Al", "Al", "Al", "Al", "Al", "N", "N", "N", "N", "N", "N", "Al", "Al", "Al", "Al", "Al", "Al", "N", "N", "N", "N", "N", "N", "Al", "Al", "Al", "Al", "Al", "Al", "N", "N", "N", "N", "N", "N", "Al", "Al", "Al", "Al", "Al", "Al", "Pd", "Pd", "Pd", "Pd", "Pd", "Pd", "B", "B", "Pd", "Pd", "Pd", "Pd", "B", "B", "Pd", "Pd", "Pd", "Pd", "Pd", "Pd", "Pd", "Pd", "B", "B", "Pd", "Pd", "Pd", "Pd", "B", "B", "Pd", "Pd", "Pd", "Pd", "Pd", "Pd", "Pd", "Pd", "B", "B", "Pd", "Pd"], "cartesian_positions_angstrom": [[-6.535, 0.912, -15.293], [-1.872, 1.793, -15.29], [-4.705, 2.033, -14.918], [-0.041, 0.664, -14.916], [-1.531, 4.456, -14.746], [-6.186, 3.634, -14.74], [-8.604, 2.406, -13.739], [-3.941, 0.284, -13.724], [-3.708, 2.998, -13.282], [-8.368, 5.07, -13.271], [-6.156, 1.694, -12.73], [-1.493, 1.01, -12.725], [-1.373, 3.664, -12.211], [-6.027, 4.423, -12.204], [-7.614, 2.89, -11.804], [-2.95, 5.182, -11.793], [-4.831, 2.808, -11.598], [-0.17, 5.269, -11.59], [-7.792, 2.716, -10.337], [-3.127, -0.019, -10.327], [-4.64, 2.674, -10.184], [-1.55, 2.712, -10.136], [-9.303, 0.024, -10.173], [-6.208, 5.35, -10.126], [-6.239, 1.743, -9.703], [-3.057, 1.786, -9.696], [-0.021, 1.847, -9.676], [-7.73, 4.495, -9.642], [-4.677, 4.508, -9.64], [-1.574, 4.461, -9.627], [-6.224, 1.807, -7.786], [-3.112, 1.772, -7.781], [-9.297, 1.796, -7.77], [-4.634, 4.478, -7.749], [-7.78, 4.468, -7.751], [-1.56, 4.508, -7.743], [-1.553, 2.688, -7.199], [-6.211, 5.38, -7.199], [-4.658, 2.68, -7.179], [0.002, 0.008, -7.16], [-7.763, 2.688, -7.15], [-3.106, 0.004, -7.139], [-6.211, 5.381, -5.287], [-7.763, 2.689, -5.261], [-3.106, 5.382, -5.254], [-4.659, 2.686, -5.277], [0.001, 0.003, -5.266], [-1.554, 2.689, -5.287], [-7.762, 4.486, -4.68], [-0.003, 1.795, -4.678], [-4.663, 4.481, -4.682], [-6.21, 1.79, -4.679], [-1.551, 4.48, -4.68], [-3.104, 1.797, -4.678], [-7.765, 4.483, -2.781], [0.0, 1.793, -2.781], [-4.659, 4.483, -2.781], [-6.212, 1.793, -2.781], [-1.553, 4.483, -2.781], [-3.106, 1.793, -2.781], [-6.212, 5.38, -2.193], [-7.765, 2.69, -2.193], [-3.106, 5.38, -2.193], [-4.659, 2.69, -2.193], [0.0, 0.0, -2.193], [-1.553, 2.69, -2.193], [-6.212, 5.38, -0.294], [-7.765, 2.69, -0.294], [-3.106, 5.38, -0.294], [-4.659, 2.69, -0.294], [0.0, 0.0, -0.294], [-1.553, 2.69, -0.294], [-7.765, 4.483, 0.294], [0.0, 1.793, 0.294], [-4.659, 4.483, 0.294], [-6.212, 1.793, 0.294], [-1.553, 4.483, 0.294], [-3.106, 1.793, 0.294], [-7.765, 4.483, 2.193], [0.0, 1.793, 2.193], [-4.659, 4.483, 2.193], [-6.212, 1.793, 2.193], [-1.553, 4.483, 2.193], [-3.106, 1.793, 2.193], [-6.212, 5.38, 2.781], [-7.765, 2.69, 2.781], [-3.106, 5.38, 2.781], [-4.659, 2.69, 2.781], [0.0, 0.0, 2.781], [-1.553, 2.69, 2.781], [-6.212, 5.381, 4.68], [-7.763, 2.688, 4.678], [-3.11, 5.38, 4.678], [-4.663, 2.691, 4.682], [0.002, 0.001, 4.68], [-1.554, 2.693, 4.678], [-7.761, 4.48, 5.272], [0.0, 1.797, 5.269], [-4.662, 4.484, 5.277], [-6.214, 1.791, 5.282], [-1.556, 4.488, 5.268], [-3.107, 1.795, 5.266], [-3.104, 1.798, 7.159], [-7.76, 4.474, 7.168], [-0.004, 1.801, 7.166], [-1.558, 4.497, 7.166], [-4.663, 4.483, 7.18], [-6.214, 1.786, 7.188], [-9.308, 0.003, 7.742], [-1.558, 2.704, 7.746], [-3.114, 0.012, 7.762], [-4.653, 2.685, 7.764], [-6.219, 5.37, 7.786], [-7.771, 2.686, 7.78], [-9.286, 0.003, 9.629], [-1.567, 2.73, 9.638], [-3.125, 0.028, 9.669], [-4.63, 2.67, 9.662], [-6.231, 5.351, 9.688], [-7.787, 2.66, 9.688], [-1.546, 4.59, 10.27], [-6.209, 1.818, 10.307], [-0.02, 1.763, 10.273], [-4.621, 4.434, 10.306], [-3.095, 1.795, 10.318], [-7.817, 4.428, 10.357], [-1.445, 2.875, 12.004], [-6.084, 5.335, 12.039], [-0.967, 0.284, 12.582], [-5.658, 2.598, 12.628], [-8.22, 3.747, 13.02], [-3.559, 4.534, 13.041], [-0.281, 2.171, 13.589], [-4.966, 0.742, 13.616], [-3.188, 1.814, 13.749], [-7.831, 1.083, 13.795], [-1.236, 3.781, 14.626], [-5.887, 4.508, 14.663], [-4.024, 3.404, 14.922], [-8.714, 4.893, 14.946], [-0.869, 1.075, 15.287], [-5.51, 1.842, 15.318], [-3.445, 5.259, 15.858], [-8.113, 3.042, 15.849], [-2.961, 2.566, 16.606], [-7.619, 0.353, 16.617], [-0.861, 4.504, 17.264], [-5.513, 3.793, 17.286], [-6.959, 2.221, 17.524], [-2.304, 0.697, 17.526], [-0.48, 1.845, 17.887], [-5.135, 1.07, 17.902], [-3.19, 4.515, 18.695], [-7.856, 3.782, 18.689], [-1.367, 3.401, 19.081], [-6.037, 4.898, 19.096], [-7.477, 1.09, 19.319], [-2.813, 1.831, 19.317], [-0.726, 5.294, 19.94], [-5.387, 3.002, 19.948], [-0.189, 2.621, 20.679], [-4.844, 0.298, 20.685], [-7.384, 4.55, 21.382], [-2.72, 3.745, 21.392], [-4.205, 2.18, 21.534], [-8.868, 0.739, 21.533], [-7.037, 1.85, 21.962], [-2.377, 1.065, 21.956]]}}, {"contact_face": "(010)", "contact_strains_percent": [-1.9, -4.1], "area_angstrom2": 50.1, "formula": "Al54B15N54Pd48", "electron_barrier_eV": 3.02, "hole_barrier_eV": 2.59, "interface_energy_J_per_m2": 1.8, "rough_electron_barrier_at_the_opposite_face_eV": 2.89, "k_mesh": [6, 4, 1], "largest_force_eV_per_angstrom": 0.016, "relaxation_settled": true, "thickest_mixed_layer_angstrom": 0.0, "contact_atoms": 63, "contact_atoms_over_3.6_angstrom_from_the_semiconductors": 45, "structure_from_the_learned_potential": {"lattice_angstrom": [[0.0, 5.38, 0.0], [-9.318, 0.0, 0.0], [-1.931, -1.097, 38.823]], "species": ["Pd", "Pd", "Pd", "Pd", "Pd", "Pd", "Pd", "Pd", "Pd", "Pd", "Pd", "Pd", "B", "B", "B", "N", "N", "N", "N", "N", "N", "Al", "Al", "Al", "Al", "Al", "Al", "N", "N", "N", "N", "N", "N", "Al", "Al", "Al", "Al", "Al", "Al", "N", "N", "N", "N", "N", "N", "Al", "Al", "Al", "Al", "Al", "Al", "N", "N", "N", "N", "N", "N", "Al", "Al", "Al", "Al", "Al", "Al", "N", "N", "N", "N", "N", "N", "Al", "Al", "Al", "Al", "Al", "Al", "N", "N", "N", "N", "N", "N", "Al", "Al", "Al", "Al", "Al", "Al", "N", "N", "N", "N", "N", "N", "Al", "Al", "Al", "Al", "Al", "Al", "N", "N", "N", "N", "N", "N", "Al", "Al", "Al", "Al", "Al", "Al", "N", "N", "N", "N", "N", "N", "Al", "Al", "Al", "Al", "Al", "Al", "Pd", "Pd", "Pd", "Pd", "Pd", "Pd", "Pd", "Pd", "B", "B", "B", "B", "Pd", "Pd", "Pd", "Pd", "Pd", "Pd", "Pd", "Pd", "Pd", "Pd", "Pd", "Pd", "Pd", "Pd", "Pd", "Pd", "B", "B", "B", "B", "Pd", "Pd", "Pd", "Pd", "Pd", "Pd", "Pd", "Pd", "Pd", "Pd", "Pd", "Pd", "B", "B", "B", "B"], "cartesian_positions_angstrom": [[-6.294, 0.55, -14.793], [-2.239, 3.268, -14.763], [-6.989, 3.295, -14.785], [-1.516, 0.554, -14.74], [-3.934, 1.349, -13.66], [-4.442, 4.044, -13.384], [-9.216, 4.001, -13.22], [-8.797, 1.341, -13.097], [-6.222, 2.088, -12.563], [-6.792, 4.808, -12.289], [-2.219, 5.293, -12.195], [-2.08, 2.613, -12.16], [-4.22, 2.694, -11.787], [-7.938, 2.893, -11.73], [-0.171, -0.003, -11.64], [-4.611, 2.673, -10.384], [-7.834, 2.721, -10.287], [-6.222, 5.358, -10.231], [-9.316, 0.006, -10.218], [-3.075, 5.368, -10.18], [-1.555, 2.688, -10.095], [-6.208, 1.762, -9.757], [-4.645, 4.512, -9.742], [-3.068, 1.748, -9.637], [-7.737, 4.513, -9.633], [-0.041, 1.808, -9.618], [-1.588, 4.456, -9.603], [-6.212, 1.81, -7.848], [-4.66, 4.469, -7.816], [-7.775, 4.479, -7.765], [-9.301, 1.782, -7.749], [-3.127, 1.79, -7.747], [-1.538, 4.488, -7.721], [-6.202, 0.005, -7.209], [-4.669, 2.696, -7.178], [-3.117, 5.371, -7.173], [-1.559, 2.684, -7.163], [-7.754, 2.688, -7.165], [-9.314, 5.375, -7.132], [-6.209, 5.386, -5.301], [-7.758, 2.689, -5.277], [-3.113, 5.374, -5.275], [-4.668, 2.691, -5.282], [0.005, -0.002, -5.254], [-1.553, 2.683, -5.269], [-7.757, 4.484, -4.677], [0.001, 1.794, -4.672], [-4.663, 4.483, -4.68], [-6.21, 1.791, -4.675], [-1.557, 4.48, -4.677], [-3.111, 1.79, -4.681], [-7.765, 4.483, -2.781], [0.0, 1.793, -2.781], [-4.659, 4.483, -2.781], [-6.212, 1.793, -2.781], [-1.553, 4.483, -2.781], [-3.106, 1.793, -2.781], [-6.212, 5.38, -2.193], [-7.765, 2.69, -2.193], [-3.106, 5.38, -2.193], [-4.659, 2.69, -2.193], [0.0, 0.0, -2.193], [-1.553, 2.69, -2.193], [-6.212, 5.38, -0.294], [-7.765, 2.69, -0.294], [-3.106, 5.38, -0.294], [-4.659, 2.69, -0.294], [0.0, 0.0, -0.294], [-1.553, 2.69, -0.294], [-7.765, 4.483, 0.294], [0.0, 1.793, 0.294], [-4.659, 4.483, 0.294], [-6.212, 1.793, 0.294], [-1.553, 4.483, 0.294], [-3.106, 1.793, 0.294], [-7.765, 4.483, 2.193], [0.0, 1.793, 2.193], [-4.659, 4.483, 2.193], [-6.212, 1.793, 2.193], [-1.553, 4.483, 2.193], [-3.106, 1.793, 2.193], [-6.212, 5.38, 2.781], [-7.765, 2.69, 2.781], [-3.106, 5.38, 2.781], [-4.659, 2.69, 2.781], [0.0, 0.0, 2.781], [-1.553, 2.69, 2.781], [-6.212, 5.383, 4.689], [-7.763, 2.689, 4.686], [-3.105, 5.379, 4.686], [-4.66, 2.689, 4.686], [-0.002, -0.001, 4.686], [-1.553, 2.693, 4.689], [-7.765, 4.482, 5.261], [0.0, 1.792, 5.261], [-4.658, 4.482, 5.262], [-6.212, 1.797, 5.274], [-1.554, 4.487, 5.274], [-3.107, 1.793, 5.261], [-9.318, 1.791, 7.168], [-7.764, 4.481, 7.168], [-4.658, 4.482, 7.169], [-3.106, 1.793, 7.168], [-1.554, 4.491, 7.198], [-6.21, 1.801, 7.198], [-1.553, 2.683, 7.732], [-6.211, 5.373, 7.732], [-7.781, 2.695, 7.752], [-9.301, 0.005, 7.751], [-4.641, 2.698, 7.754], [-3.123, 0.009, 7.754], [-1.552, 2.676, 9.649], [-6.214, 5.365, 9.65], [-9.278, 5.369, 9.682], [-7.806, 2.679, 9.683], [-4.619, 2.69, 9.689], [-3.147, 5.38, 9.689], [-1.557, 4.499, 10.161], [-6.21, 1.81, 10.162], [-0.027, 1.769, 10.33], [-7.74, 4.459, 10.33], [-3.082, 1.778, 10.341], [-4.684, 4.468, 10.341], [-6.131, 0.45, 12.242], [-1.616, 3.142, 12.244], [-1.491, 0.48, 12.283], [-6.264, 3.168, 12.285], [-8.427, 4.648, 13.073], [-8.643, 1.958, 13.07], [-3.988, 1.977, 13.087], [-3.762, 4.666, 13.09], [-3.109, 3.289, 14.572], [-4.634, 0.601, 14.573], [-7.768, 3.307, 14.568], [-9.292, 0.62, 14.572], [-6.555, 1.432, 14.73], [-1.192, 4.123, 14.734], [-1.9, 1.435, 14.789], [-5.846, 4.124, 14.792], [-8.202, 4.879, 16.007], [-3.528, 4.871, 16.016], [-8.861, 2.19, 16.008], [-4.219, 2.182, 16.016], [-1.895, 2.93, 17.262], [-6.562, 2.93, 17.267], [-1.185, 0.241, 17.264], [-5.851, 0.24, 17.263], [-8.948, 3.691, 18.649], [-4.288, 3.692, 18.649], [-8.115, 1.0, 18.649], [-3.456, 1.001, 18.651], [-2.333, 4.474, 18.666], [-6.99, 4.473, 18.679], [-0.753, 1.785, 18.676], [-5.411, 1.785, 18.67], [-1.204, 0.243, 20.08], [-5.851, 0.249, 20.078], [-1.896, 2.935, 20.077], [-6.534, 2.935, 20.085], [-8.87, 2.162, 21.222], [-4.214, 2.163, 21.258], [-8.177, 4.855, 21.227], [-3.537, 4.861, 21.257], [-1.129, 4.089, 22.638], [-5.779, 4.108, 22.705], [-1.939, 1.399, 22.673], [-6.617, 1.423, 22.674], [-9.317, 0.622, 22.622], [-4.646, 0.625, 22.695], [-7.737, 3.307, 22.628], [-3.066, 3.32, 22.646]]}, "structure_relaxed_in_r2scan": {"lattice_angstrom": [[0.0, 5.38, 0.0], [-9.318, 0.0, 0.0], [-1.905, -1.051, 38.803]], "species": ["Pd", "Pd", "Pd", "Pd", "Pd", "Pd", "Pd", "Pd", "Pd", "Pd", "Pd", "Pd", "B", "B", "B", "N", "N", "N", "N", "N", "N", "Al", "Al", "Al", "Al", "Al", "Al", "N", "N", "N", "N", "N", "N", "Al", "Al", "Al", "Al", "Al", "Al", "N", "N", "N", "N", "N", "N", "Al", "Al", "Al", "Al", "Al", "Al", "N", "N", "N", "N", "N", "N", "Al", "Al", "Al", "Al", "Al", "Al", "N", "N", "N", "N", "N", "N", "Al", "Al", "Al", "Al", "Al", "Al", "N", "N", "N", "N", "N", "N", "Al", "Al", "Al", "Al", "Al", "Al", "N", "N", "N", "N", "N", "N", "Al", "Al", "Al", "Al", "Al", "Al", "N", "N", "N", "N", "N", "N", "Al", "Al", "Al", "Al", "Al", "Al", "N", "N", "N", "N", "N", "N", "Al", "Al", "Al", "Al", "Al", "Al", "Pd", "Pd", "Pd", "Pd", "Pd", "Pd", "Pd", "Pd", "B", "B", "B", "B", "Pd", "Pd", "Pd", "Pd", "Pd", "Pd", "Pd", "Pd", "Pd", "Pd", "Pd", "Pd", "Pd", "Pd", "Pd", "Pd", "B", "B", "B", "B", "Pd", "Pd", "Pd", "Pd", "Pd", "Pd", "Pd", "Pd", "Pd", "Pd", "Pd", "Pd", "B", "B", "B", "B"], "cartesian_positions_angstrom": [[-6.294, 0.512, -14.817], [-2.238, 3.264, -14.749], [-7.038, 3.271, -14.779], [-1.525, 0.55, -14.735], [-3.943, 1.316, -13.674], [-4.453, 4.004, -13.382], [-9.221, 3.957, -13.178], [-8.778, 1.308, -13.113], [-6.219, 2.047, -12.581], [-6.804, 4.77, -12.296], [-2.178, 5.251, -12.211], [-2.14, 2.563, -12.16], [-4.278, 2.682, -11.768], [-7.891, 2.893, -11.728], [-0.151, 0.01, -11.649], [-4.612, 2.684, -10.344], [-7.834, 2.725, -10.274], [-6.219, 5.365, -10.2], [-9.31, 0.014, -10.218], [-3.068, 5.377, -10.159], [-1.562, 2.692, -10.085], [-6.213, 1.769, -9.748], [-4.639, 4.526, -9.735], [-3.069, 1.754, -9.629], [-7.735, 4.517, -9.631], [-0.043, 1.815, -9.626], [-1.586, 4.46, -9.606], [-6.213, 1.817, -7.828], [-4.658, 4.472, -7.795], [-7.776, 4.481, -7.752], [-9.302, 1.783, -7.742], [-3.128, 1.795, -7.73], [-1.535, 4.49, -7.712], [-6.201, 0.009, -7.213], [-4.669, 2.7, -7.173], [-3.114, 5.373, -7.176], [-1.557, 2.686, -7.167], [-7.755, 2.69, -7.163], [-9.314, 5.378, -7.133], [-6.21, 5.388, -5.296], [-7.759, 2.691, -5.27], [-3.111, 5.376, -5.27], [-4.668, 2.693, -5.273], [0.005, 0.002, -5.248], [-1.552, 2.685, -5.265], [-7.756, 4.487, -4.681], [0.001, 1.796, -4.675], [-4.662, 4.486, -4.684], [-6.21, 1.792, -4.678], [-1.556, 4.481, -4.681], [-3.11, 1.791, -4.685], [-7.765, 4.483, -2.781], [0.0, 1.793, -2.781], [-4.659, 4.483, -2.781], [-6.212, 1.793, -2.781], [-1.553, 4.483, -2.781], [-3.106, 1.793, -2.781], [-6.212, 5.38, -2.193], [-7.765, 2.69, -2.193], [-3.106, 5.38, -2.193], [-4.659, 2.69, -2.193], [0.0, 0.0, -2.193], [-1.553, 2.69, -2.193], [-6.212, 5.38, -0.294], [-7.765, 2.69, -0.294], [-3.106, 5.38, -0.294], [-4.659, 2.69, -0.294], [0.0, 0.0, -0.294], [-1.553, 2.69, -0.294], [-7.765, 4.483, 0.294], [0.0, 1.793, 0.294], [-4.659, 4.483, 0.294], [-6.212, 1.793, 0.294], [-1.553, 4.483, 0.294], [-3.106, 1.793, 0.294], [-7.765, 4.483, 2.193], [0.0, 1.793, 2.193], [-4.659, 4.483, 2.193], [-6.212, 1.793, 2.193], [-1.553, 4.483, 2.193], [-3.106, 1.793, 2.193], [-6.212, 5.38, 2.781], [-7.765, 2.69, 2.781], [-3.106, 5.38, 2.781], [-4.659, 2.69, 2.781], [0.0, 0.0, 2.781], [-1.553, 2.69, 2.781], [-6.212, 5.378, 4.683], [-7.763, 2.684, 4.68], [-3.105, 5.374, 4.68], [-4.66, 2.685, 4.68], [-0.001, -0.006, 4.68], [-1.553, 2.688, 4.683], [-7.765, 4.477, 5.267], [0.001, 1.787, 5.267], [-4.658, 4.477, 5.268], [-6.212, 1.791, 5.279], [-1.553, 4.481, 5.278], [-3.107, 1.787, 5.268], [-9.318, 1.782, 7.162], [-7.764, 4.472, 7.163], [-4.659, 4.472, 7.164], [-3.106, 1.783, 7.164], [-1.554, 4.481, 7.187], [-6.211, 1.791, 7.188], [-1.553, 2.674, 7.747], [-6.212, 5.364, 7.75], [-7.779, 2.684, 7.768], [-9.303, -0.006, 7.767], [-4.644, 2.686, 7.77], [-3.12, -0.003, 7.77], [-1.552, 2.669, 9.642], [-6.212, 5.358, 9.646], [-9.282, 5.361, 9.672], [-7.801, 2.671, 9.673], [-4.621, 2.678, 9.678], [-3.143, 5.369, 9.677], [-1.555, 4.489, 10.207], [-6.21, 1.801, 10.209], [-0.029, 1.763, 10.343], [-7.738, 4.453, 10.344], [-3.078, 1.77, 10.348], [-4.684, 4.459, 10.349], [-6.162, 0.478, 12.33], [-1.595, 3.17, 12.333], [-1.516, 0.501, 12.333], [-6.241, 3.19, 12.338], [-8.478, 4.6, 13.017], [-8.598, 1.91, 13.016], [-3.95, 1.942, 13.055], [-3.806, 4.631, 13.052], [-3.084, 3.312, 14.565], [-4.663, 0.621, 14.57], [-7.776, 3.337, 14.562], [-9.286, 0.651, 14.57], [-6.568, 1.513, 14.784], [-1.18, 4.2, 14.789], [-1.893, 1.497, 14.817], [-5.856, 4.191, 14.818], [-8.194, 4.93, 16.005], [-3.53, 4.913, 16.002], [-8.87, 2.241, 16.006], [-4.215, 2.224, 16.002], [-1.909, 2.972, 17.277], [-6.568, 2.975, 17.284], [-1.176, 0.283, 17.281], [-5.836, 0.285, 17.274], [-8.959, 3.722, 18.66], [-4.299, 3.725, 18.664], [-8.108, 1.034, 18.647], [-3.451, 1.035, 18.661], [-2.343, 4.518, 18.669], [-6.995, 4.518, 18.689], [-0.755, 1.826, 18.693], [-5.406, 1.83, 18.675], [-1.197, 0.269, 20.078], [-5.842, 0.282, 20.075], [-1.914, 2.969, 20.076], [-6.549, 2.965, 20.086], [-8.889, 2.209, 21.219], [-4.226, 2.215, 21.27], [-8.164, 4.909, 21.212], [-3.536, 4.915, 21.264], [-1.115, 4.135, 22.616], [-5.773, 4.135, 22.687], [-1.949, 1.44, 22.645], [-6.629, 1.454, 22.663], [-9.326, 0.65, 22.614], [-4.658, 0.655, 22.713], [-7.734, 3.33, 22.593], [-3.051, 3.357, 22.639]]}}], "notes_on_the_results": {"notes": ["the search could add or remove atoms at the chemical potentials given, as if from a reservoir, and the interface energy includes what that gained; had the two crystals been their only source, with pure elements left over, the same cells would give 1.94 J/m², or less if those elements reacted in turn"]}, "run_times": ["structure search with the learned potential PET-MAD, 2 runs (168 to 171 atoms): 949 to 1,069 s each on 16 vCPUs (AMD EPYC).", "r²SCAN relaxation in our DFT code, 2 runs (168 to 171 atoms): 407 to 497 s each on 16 vCPUs (AMD EPYC).", "r²SCAN single point in our DFT code (168 atoms): 858 s on 16 vCPUs (AMD EPYC).", "r²SCAN single point in our DFT code (171 atoms): 605 s on 16 vCPUs (AMD EPYC)."]}